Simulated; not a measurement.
{"formula": "Ca2LaGeS4Cl3", "space_group": "Cmc2_1", "property": "electric field gradients and quadrupole couplings", "method": {"name": "r²SCAN", "program": "dft", "known_error": "In our tests on 74 crystals, 83 quadrupole couplings of various elements lay typically 10% from the measured ones, and within 25% four times in five, though small ones can be far off."}, "notes": ["The gradients are for atoms at rest. Vzz is the tensor's principal value of largest size. A coupling is the size of eQVzz/h, for the isotope's tabulated quadrupole moment Q (Stone, IAEA, INDC(NDS)-0833, 2021). A site's number counts its element's sites in the structure's order.", "The remaining notes are on the crystal's structure and ground state.", "The gap in r²SCAN is typically 20 to 30% too narrow, by our tests."], "structure": {"cell": {"a": 9.405, "b": 17.406, "c": 6.357}, "sites": [["Ca", "8b", 0.2137, 0.0811, 0], ["La", "4a", 0, 0.3074, 0.0074], ["Ge", "4a", 0, 0.1578, 0.5753], ["S", "4a", 0, 0.0396, 0.7027], ["S", "4a", 0, 0.1629, 0.2254], ["S", "8b", 0.1857, 0.216, 0.7228], ["Cl", "4a", 0, 0.3761, 0.4184], ["Cl", "8b", 0.1792, 0.437, 0.8977]], "relaxed_in": "r²SCAN", "starting_structure": "a calculated one from the Materials Project"}, "values": {"sites": {"Ca": {"Vzz_1e21_V_per_m2": -1.34, "asymmetry": 0.58, "isotope": "43Ca", "quadrupole_coupling_size_MHz": 1.32, "highest_NQR_line_MHz": 0.273}, "La": {"Vzz_1e21_V_per_m2": -7.48, "asymmetry": 0.13, "isotope": "139La", "quadrupole_coupling_size_MHz": 37.2, "highest_NQR_line_MHz": 7.97}, "Ge": {"Vzz_1e21_V_per_m2": -1.42, "asymmetry": 0.58, "isotope": "73Ge", "quadrupole_coupling_size_MHz": 6.73, "highest_NQR_line_MHz": 1.09}, "S1": {"Vzz_1e21_V_per_m2": 14.5, "asymmetry": 0.04, "isotope": "33S", "quadrupole_coupling_size_MHz": 24.4, "highest_NQR_line_MHz": 12.2}, "S2": {"Vzz_1e21_V_per_m2": 14.9, "asymmetry": 0.14, "isotope": "33S", "quadrupole_coupling_size_MHz": 25.0, "highest_NQR_line_MHz": 12.5}, "S3": {"Vzz_1e21_V_per_m2": 13.2, "asymmetry": 0.23, "isotope": "33S", "quadrupole_coupling_size_MHz": 22.2, "highest_NQR_line_MHz": 11.2}, "Cl1": {"Vzz_1e21_V_per_m2": -4.27, "asymmetry": 0.02, "Vzz_axis": "at 79° to its shortest bond (to Ca)", "isotope": "35Cl", "quadrupole_coupling_size_MHz": 8.43, "highest_NQR_line_MHz": 4.21}, "Cl2": {"Vzz_1e21_V_per_m2": -6.42, "asymmetry": 0.54, "Vzz_axis": "at 84° to its shortest bond (to Ca)", "isotope": "35Cl", "quadrupole_coupling_size_MHz": 12.7, "highest_NQR_line_MHz": 6.64}}}, "ground_state": {"method": "r²SCAN", "program": "dft", "energy_above_hull_meV_per_atom": 0, "magnetic_order": "none"}, "notes_on_the_results": {"notes": ["By Löwdin's projections, Cl1's p orbital along the axis of Vzz holds 1.89 electrons, and the two across it 1.81 each on average; Cl2's p orbital along the axis of Vzz holds 1.90 electrons, and the two across it 1.80 each on average. These counts move charge from anions to cations, so they compare only between sites with like neighbours, and to about 0.03 electron. In our tests an imbalance of under 0.2 electron followed the gradient poorly."]}, "run_times": {"this_property": ["r²SCAN single point with electric field gradients (22 atoms, 80 k-points): 37 s on 16 vCPUs (Intel Xeon).", "r²SCAN single point (22 atoms, 80 k-points): 24 s on 16 vCPUs (Intel Xeon).", "Together these used 16 vCPU-minutes."]}}